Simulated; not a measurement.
{"formula": "Pd5Pt2Zn4", "space_group": "C2/m", "property": "Bader charges", "method": {"name": "r²SCAN, with Bader's analysis of the density", "program": "our DFT code", "known_error": "In our tests on over 100 crystals, our DFT code's and VASP's mean charges of an element differed by 0.01 e in the median, and by about 0.3 e at most, in perchlorates, where our DFT code's match a calculation with all the electrons."}, "notes": ["Sites are numbered by element in the order of the structure's list, and are given only where an element's atoms differ by 0.05 e or more.", "A Bader charge is not an oxidation state: in a salt it's usually smaller, and in an alloy it also counts how the atoms share the space.", "Our own script averages the atoms' charges, and gives any maximum of the density on a bond between two like atoms of a non-metal or metalloid to those atoms.", "Electrons between the atoms, as in an electride, count as an atom's unless the density has a maximum there.", "The values leave out spin–orbit coupling."], "values": {"mean_charges_e": {"Pd": -0.23, "Pt": -0.53, "Zn": 0.56}, "charges_of_unlike_sites_e": {"Pd1": -0.28, "Pd2": -0.3, "Pd3": -0.14}, "mean_basin_volumes_Å3": {"Pd": 15.8, "Pt": 18.0, "Zn": 10.9}}, "structure": {"cell": {"a": 8.942, "b": 3.982, "c": 9.031, "beta": 100.1}, "sites": [["Pd", "2a", 0, 0, 0], ["Pd", "4i", 0.2835, 0, 0.9018], ["Pd", "4i", 0.361, 0, 0.554], ["Pt", "4i", 0.0765, 0, 0.6468], ["Zn", "4i", 0.1943, 0, 0.2803], ["Zn", "4i", 0.4484, 0, 0.1741]], "relaxed_in": "r²SCAN", "starting_structure": "a calculated one from the Alexandria database"}, "ground_state": {"method": "r²SCAN", "program": "our DFT code", "energy_above_hull_meV_per_atom": 62, "magnetic_order": "none"}, "run_times": {"this_property": ["Our DFT code, r²SCAN single point with Bader charges (11 atoms, 588 k-points): 33 s on 16 vCPUs (Intel Xeon)."]}}